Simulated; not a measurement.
{"material": "amorphous Sn₁₅Te₈₅", "nominal_atomic_percent": {"Sn": 15.0, "Te": 85.0}, "how_its_cells_were_made": "A learned potential (a NEP) cooled 6 melts of about 100 atoms (starting temperature 1200 K) at 0.7 K/ps, under 0.3 GPa, and another, PET-MAD, annealed them. VASP, in r²SCAN+rVV10 without spin, then relaxed each glass's atoms and volume at 0 K. The melts were cooled under a load, which was chosen to bring six trial glasses near their measured densities. So fast a quench leaves more disorder than a real glass has, and the composition may really crystallise or unmix.", "cell": "Number 2 of 6. One cell's values scatter about the glass's.", "atoms_in_the_cell": {"Sn": 15, "Te": 85}, "structure": {"method": "A learned potential's quench, last relaxed in r²SCAN+rVV10 by our DFT code.", "cubic_cell_side_angstrom": 15.228, "positions_angstrom": {"Sn": [[11.19, 5.39, 8.61], [12.65, 0.97, 11.36], [4.11, 11.34, 2.22], [3.67, 9.56, 5.77], [12.73, 11.22, 10.85], [9.54, 9.83, 8.66], [7.42, 8.5, 3.89], [5.61, 12.12, 9.92], [7.49, 3.97, 6.88], [1.95, 13.44, 10.48], [3.32, 9.45, 12.02], [13.7, 7.15, 11.81], [14.73, 3.71, 9.24], [13.68, 9.56, 6.84], [4.76, 0.96, 8.86]], "Te": [[4.0, 3.57, 1.9], [9.36, 4.94, 11.7], [7.79, 8.98, 11.32], [3.81, 8.61, 14.69], [12.31, 8.35, 9.39], [5.62, 0.09, 12.97], [9.53, 14.06, 13.83], [11.69, 7.57, 0.86], [10.28, 12.57, 9.87], [3.26, 0.82, 11.6], [0.43, 9.79, 11.73], [1.44, 14.62, 14.37], [14.78, 10.6, 3.85], [2.89, 5.91, 11.51], [6.4, 8.27, 6.6], [10.49, 14.86, 4.38], [7.94, 14.04, 7.33], [8.72, 6.84, 7.81], [13.4, 9.58, 14.97], [14.23, 12.13, 8.23], [8.15, 11.42, 3.77], [13.85, 4.12, 2.2], [11.19, 10.56, 13.4], [4.94, 9.23, 9.7], [6.05, 3.81, 9.54], [13.91, 0.49, 3.39], [1.32, 10.42, 9.18], [11.57, 2.64, 14.57], [2.79, 14.88, 3.2], [4.5, 8.61, 3.09], [1.99, 2.67, 7.88], [6.63, 2.8, 2.3], [1.06, 1.82, 2.61], [14.2, 4.97, 14.69], [4.14, 14.87, 0.73], [13.73, 2.72, 5.15], [12.35, 4.42, 11.07], [3.92, 5.48, 8.74], [1.81, 5.89, 4.38], [6.07, 1.28, 6.08], [0.55, 8.6, 1.61], [7.5, 5.59, 3.61], [10.08, 5.41, 2.46], [7.28, 14.88, 9.91], [9.92, 2.52, 8.13], [1.97, 11.67, 4.59], [3.82, 3.91, 14.27], [5.75, 12.56, 4.3], [1.89, 10.72, 0.08], [10.02, 2.07, 3.07], [0.63, 6.33, 9.94], [13.26, 1.07, 8.44], [8.84, 12.44, 1.03], [1.34, 6.57, 14.79], [3.59, 13.59, 8.0], [6.66, 6.56, 14.93], [1.59, 7.65, 6.48], [11.01, 10.79, 6.2], [9.13, 1.2, 15.19], [12.61, 13.67, 14.72], [11.36, 13.18, 2.36], [0.13, 1.99, 11.76], [0.69, 0.14, 7.95], [6.65, 6.02, 12.17], [10.32, 8.1, 12.44], [6.81, 0.01, 1.73], [6.25, 11.06, 15.22], [7.2, 11.25, 7.4], [9.82, 4.78, 14.84], [13.9, 13.59, 12.13], [4.86, 5.42, 5.78], [8.13, 11.72, 11.84], [15.1, 13.21, 0.95], [10.34, 7.97, 4.97], [11.02, 3.42, 5.35], [8.7, 2.31, 10.8], [11.73, 13.37, 7.36], [3.91, 2.83, 5.18], [6.17, 2.83, 13.48], [13.66, 5.41, 7.12], [3.84, 12.24, 12.45], [11.55, 9.44, 2.93], [7.99, 8.89, 0.4], [0.32, 2.02, 14.58], [14.42, 6.53, 3.45]]}}, "density": {"method": "The volume that VASP's r²SCAN+rVV10 gave after the learned potential's quench.", "known_error": "It was about 4% under the measured density in 32 chalcogenide glasses and films.", "g_per_cm3": 5.94}, "thermal_conductivity": {"method": "Calculated by the harmonic theory of Allen and Feldman, in r²SCAN+rVV10 without spin, by our plane-wave PAW DFT code. That relaxed the cell's atoms again at its volume, to 0.003 eV/Å, and found its force constants by perturbation theory, at 300 eV and Γ. They were interpolated to 4×4×4 wavevectors. The long-ranged forces of the Born charges are left out in this cell, where the filled and empty levels at that k-point, which may be a defect's, lie within 0.5 eV, and the levels there are smeared by 0.05 eV. A mode's diffusivity sums its couplings to the others by the heat flux, and we gave that sum's delta function a Gaussian's standard deviation of 0.25 meV, which is four spacings of the lower half of the modes. The modes have Bose–Einstein statistics, and the structure is frozen at every temperature. Anharmonicity, the long free paths of sound waves, any electrons' heat and a film's interfaces are left out.", "known_error": "It usually reads low, and it failed its check on changes. For about 35 chalcogenide glasses and films at room temperature, it gave a median of about 0.75 of the measured value, and 0.6 to 1.15 for eight in ten. Most bulk selenides read about 0.7, as did Ge₂Sb₂Te₅, the best-measured film, while one laboratory's films and two Te-rich glasses mostly read high. It followed the changes among bulk Ge–Ga–Se glasses, but among like tellurides it did worse than assuming none. Other temperatures are unchecked, and many such glasses soften or crystallise below 600 K.", "cautions": ["Some of these results are doubtful; see the notes after them."], "at_300_k_w_per_m_k": 0.171, "along_x_y_and_z_at_300_k_w_per_m_k": [0.18, 0.184, 0.149], "by_temperature_w_per_m_k": {"100 K": 0.162, "150 K": 0.167, "200 K": 0.169, "250 K": 0.17, "300 K": 0.171, "400 K": 0.171, "500 K": 0.172, "600 K": 0.172}, "notes_on_the_results": {"cautions": ["In this cell, some interpolated modes away from Γ are imaginary, and are left out."]}}, "run_times": ["r²SCAN+rVV10 relaxation, perturbation theory and Allen–Feldman sums in our DFT code (100 atoms): 3,715 s on 16 vCPUs (AMD EPYC)."]}